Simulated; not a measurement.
{"material": "amorphous SiO₂/largely crystalline HfO₂ with an oxide layer of 50% Ho and 50% Tl", "family": "dipole layers between amorphous silica and largely crystalline hafnia", "design": {"dopant": "Ho", "codopant": "Tl", "share": 50}, "added_cations_1e14_per_cm2": {"Ho": 3.63, "Tl": 3.63}, "method": "Learned potentials made this structure. NEP89 quenched the two films, and PET-MAD relaxed them, and then, with every mass set to 25 u, melted the middle of the stack at 5000 K, held it at 3200 K for 4.5 ps, cooled it to 1400 K in 9 ps and then to 100 K, and relaxed it. r²SCAN in our DFT code at 500 eV (PAW, Γ point, dipole correction) then relaxed it for up to 12 steps, towards 0.12 eV/Å. Atoms tagged 0 stayed where the potentials put them, and those tagged 2 moved as one body. The undoped stacks' and crystalline oxides' values were calculated beforehand in our DFT code, with the same PAW files. A threshold shift is the vacuum step of a blank, which is the same stack with a layer of HfO₂, less this stack's. The learned potential is poor for open 4f shells, so it melted Y in place of Ho, and only the DFT relaxation tells the two apart. There Ho is trivalent, with its 4f electrons held in the core, so their levels are left out of the gap.", "check_against_measurements": "This method missed its check: for six elements, differences between mean shifts were 0.32 V off, where 0.25 was allowed and predicting no change gives 0.44. That supports a large change's direction, and not its size. The other quantities are unchecked. No measured shift was compared for Ho. No measured shift was compared for Tl.", "limits": "There is no silicon channel, gate metal or fixed charge, and the layer was put at the interface by hand. The potentials have no explicit long-range electrostatics. PET-MAD's energies favour large dipoles more than r²SCAN's do, so it probably exaggerates differences between layers. The slab's free faces can set its gap. The melt's height is fixed by an assumed volume for each oxide, which the added thickness mostly repeats.", "note": "This is one small glass. Its step scatters from glass to glass by 0.6 to 1.2 V, depending on the layer, so only the mean of many is a prediction. A state's shares are as our DFT code divides it among the atoms, and another division would give other shares.", "caution": "Some of these results are doubtful; see the notes after them.", "zero_of_the_shifts": "The blank only adds HfO₂ to HfO₂, which should shift nothing, yet its vacuum step lies 0.26 ± 0.05 V from that of the stack with no layer, for an unknown cause. So the zero of these shifts is unsure by about that much, and those from the blank were mostly more negative than the measured ones.", "threshold_shift_of_all_cells_V": {"mean": -0.807, "standard_error": 0.076, "cells": 126, "mean_from_the_stack_with_no_layer": -0.536}, "r2SCAN": {"vacuum_step_hafnia_less_silica_eV": -0.349, "slab_gap_eV": 3.719, "highest_filled_state_shares": {"O": 0.75, "Si": 0.03, "Hf": 0.0, "Ho": 0.0, "Tl": 0.21}, "lowest_empty_state_shares": {"O": 0.45, "Si": 0.03, "Hf": 0.09, "Ho": 0.08, "Tl": 0.36}, "threshold_shift_V": -1.17, "largest_force_left_eV_per_angstrom": 0.336, "dopants": {"Ho": {"effective_coordination_number": 5.41, "oxygen_bond_angstrom": 2.262, "share_of_its_oxygens_on_Si": 0.44, "share_of_its_oxygens_on_Hf": 0.56}, "Tl": {"effective_coordination_number": 4.12, "oxygen_bond_angstrom": 2.649, "share_of_its_oxygens_on_Si": 0.71, "share_of_its_oxygens_on_Hf": 0.33}}, "Si_O_Si_bridges": 43, "oxygens_on_one_Si": 10, "O_O_bonds": 0}, "structure_from_the_learned_potentials": {"cell_angstrom": [10.5, 10.5, 29.0], "elements": "O Si O Si O O O Si O O Si Si O O Si Si O Si O Si O O O O O O Si O O Si Si O Si O O O O O O O O O Si O Si Si Si Si O O O O O O O O Si Si O O O O Si Si O O Si O O O O Si O O Hf O Hf O O O O O O O Hf Hf O Hf O O O O O O O O O O O Hf O Hf O O O Hf Hf O Hf O Hf O O O O Hf O O O O O Hf Hf Hf O Hf O Hf O O O O O Hf Hf O Hf Hf Hf O Hf O Hf O Ho Tl O O Tl O O O O Tl Ho Tl O Ho Ho O", "tags": "1001101011100111000101100011100111001000000110010111100010001011001111101211211111111112221221112222222121112221222121212221111122212112222111221111111111111111", "positions_angstrom": [[8.175, 2.011, 11.705], [8.084, 5.656, 6.651], [2.458, 1.23, 7.847], [0.985, 0.935, 12.424], [4.194, 6.321, 10.048], [4.621, 7.228, 5.556], [2.32, 2.85, 9.92], [8.967, 0.831, 7.235], [5.667, 5.755, 12.319], [6.551, 8.741, 11.123], [2.45, 3.313, 11.457], [7.81, 8.662, 6.852], [7.625, 8.585, 8.486], [9.708, 4.958, 10.606], [4.2, 5.761, 11.668], [7.783, 8.513, 10.098], [8.011, 5.58, 8.279], [2.859, 3.557, 5.818], [8.404, 7.239, 6.324], [7.317, 7.602, 14.911], [5.014, 1.647, 7.294], [6.154, 0.414, 12.331], [7.924, 2.503, 14.407], [6.356, 9.006, 6.22], [0.539, 3.223, 8.016], [4.599, 8.04, 8.019], [6.538, 1.823, 11.622], [1.264, 4.305, 11.888], [7.077, 8.806, 13.796], [5.016, 5.669, 5.97], [3.93, 6.607, 8.446], [9.116, 9.378, 10.474], [1.212, 7.376, 9.254], [3.793, 4.169, 11.496], [9.648, 1.973, 6.287], [4.716, 5.544, 7.548], [10.171, 4.898, 17.934], [10.43, 6.488, 9.003], [6.643, 5.344, 5.886], [5.637, 10.237, 8.809], [2.336, 6.854, 8.203], [2.965, 3.714, 7.43], [6.07, 1.26, 8.441], [5.945, 3.025, 12.48], [6.068, 9.305, 12.599], [10.417, 3.417, 6.497], [4.815, 8.59, 6.49], [9.508, 5.538, 13.797], [9.85, 0.458, 8.53], [8.185, 6.374, 14.154], [8.177, 6.971, 10.423], [0.608, 0.517, 10.868], [3.163, 6.442, 12.652], [3.967, 4.629, 5.223], [7.546, 1.38, 7.794], [0.984, 8.976, 9.095], [8.851, 2.579, 13.087], [3.644, 0.997, 6.705], [3.87, 9.921, 6.275], [9.304, 4.615, 6.266], [2.282, 1.964, 12.327], [1.226, 3.705, 5.514], [9.019, 5.952, 9.519], [0.478, 5.626, 11.452], [8.76, 9.914, 6.448], [3.258, 1.998, 5.458], [10.395, 10.088, 9.759], [4.551, 8.994, 13.027], [6.105, 1.965, 9.992], [10.447, 6.395, 12.781], [1.408, 6.847, 10.797], [2.073, 2.758, 8.382], [6.656, 7.577, 18.214], [3.304, 9.02, 21.955], [8.597, 3.635, 18.551], [8.633, 7.611, 19.851], [1.552, 7.906, 22.241], [8.482, 10.343, 19.757], [1.59, 2.354, 20.083], [2.383, 5.148, 16.947], [8.196, 8.199, 16.141], [1.6, 5.14, 19.731], [3.2, 10.162, 18.096], [4.785, 5.154, 19.089], [3.355, 1.128, 19.616], [3.255, 6.288, 19.726], [4.775, 8.687, 16.386], [10.303, 10.493, 23.343], [8.551, 4.09, 23.77], [5.05, 4.09, 23.777], [3.501, 2.474, 18.024], [8.554, 1.284, 23.718], [1.554, 9.344, 23.767], [5.009, 7.556, 20.132], [7.02, 4.825, 18.071], [5.129, 4.232, 16.006], [10.302, 9.02, 21.954], [8.551, 9.342, 23.769], [5.052, 6.533, 23.72], [3.304, 5.24, 23.346], [10.299, 1.243, 21.759], [3.304, 10.489, 23.346], [1.549, 6.534, 23.712], [8.611, 5.082, 19.996], [1.548, 1.286, 23.716], [10.238, 0.901, 19.633], [10.313, 6.22, 19.62], [0.209, 7.405, 17.908], [6.802, 10.491, 23.346], [3.305, 3.77, 21.955], [8.551, 2.654, 22.244], [2.11, 7.376, 15.342], [6.798, 3.771, 21.956], [3.304, 1.243, 21.764], [5.053, 9.341, 23.773], [0.866, 6.209, 16.407], [6.797, 6.494, 21.764], [1.508, 7.676, 20.136], [6.8, 9.022, 21.954], [10.141, 2.238, 18.093], [10.302, 6.492, 21.759], [8.551, 7.906, 22.243], [6.801, 5.239, 23.348], [1.58, 8.992, 18.556], [5.125, 2.415, 20.064], [8.368, 8.868, 18.161], [6.738, 10.094, 17.99], [5.012, 8.92, 18.35], [1.555, 4.092, 23.769], [3.304, 6.493, 21.762], [5.056, 1.284, 23.722], [8.942, 4.236, 13.008], [8.554, 6.531, 23.713], [5.287, 3.567, 17.86], [6.778, 6.195, 19.587], [10.303, 3.768, 21.954], [5.052, 7.903, 22.244], [1.554, 2.654, 22.242], [10.303, 5.24, 23.342], [3.23, 7.534, 18.158], [6.753, 0.996, 19.62], [8.524, 2.372, 20.137], [5.051, 2.653, 22.246], [6.801, 1.245, 21.762], [6.373, 4.504, 14.058], [8.497, 0.721, 15.851], [10.303, 9.895, 18.091], [6.017, 6.656, 15.113], [3.894, 9.767, 10.125], [10.286, 1.806, 13.149], [5.03, 10.383, 19.845], [1.524, 10.384, 19.967], [10.338, 5.164, 15.1], [6.459, 4.516, 10.276], [1.51, 3.508, 18.23], [4.404, 0.318, 15.397], [1.385, 10.133, 13.234], [2.517, 8.299, 13.348], [4.126, 6.596, 16.163], [6.935, 2.307, 18.004]]}, "structure_after_r2SCAN": {"cell_angstrom": [10.5, 10.5, 29.0], "elements": "O Si O Si O O O Si O O Si Si O O Si Si O Si O Si O O O O O O Si O O Si Si O Si O O O O O O O O O Si O Si Si Si Si O O O O O O O O Si Si O O O O Si Si O O Si O O O O Si O O Hf O Hf O O O O O O O Hf Hf O Hf O O O O O O O O O O O Hf O Hf O O O Hf Hf O Hf O Hf O O O O Hf O O O O O Hf Hf Hf O Hf O Hf O O O O O Hf Hf O Hf Hf Hf O Hf O Hf O Ho Tl O O Tl O O O O Tl Ho Tl O Ho Ho O", "tags": "1001101011100111000101100011100111001000000110010111100010001011001111101211211111111112221221112222222121112221222121212221111122212112222111221111111111111111", "positions_angstrom": [[8.049, 1.755, 11.715], [8.084, 5.656, 6.651], [2.458, 1.23, 7.847], [0.94, 0.943, 12.391], [4.161, 6.308, 10.062], [4.621, 7.228, 5.556], [2.302, 2.807, 9.923], [8.967, 0.831, 7.235], [5.725, 5.655, 12.232], [6.515, 8.633, 11.011], [2.466, 3.264, 11.457], [7.81, 8.662, 6.852], [7.625, 8.585, 8.486], [9.813, 4.813, 10.438], [4.233, 5.696, 11.68], [7.808, 8.446, 10.086], [8.011, 5.58, 8.279], [2.859, 3.557, 5.818], [8.404, 7.239, 6.324], [7.153, 7.468, 14.634], [5.014, 1.647, 7.294], [5.865, 0.287, 12.152], [7.935, 2.584, 14.352], [6.356, 9.006, 6.22], [0.539, 3.223, 8.016], [4.599, 8.04, 8.019], [6.41, 1.694, 11.574], [1.3, 4.285, 11.894], [6.719, 8.733, 13.667], [5.016, 5.669, 5.97], [3.93, 6.607, 8.446], [9.129, 9.333, 10.469], [1.216, 7.378, 9.237], [3.801, 4.123, 11.439], [9.648, 1.973, 6.287], [4.716, 5.544, 7.548], [10.084, 4.659, 17.428], [10.43, 6.488, 9.003], [6.643, 5.344, 5.886], [5.637, 10.237, 8.809], [2.336, 6.854, 8.203], [2.965, 3.714, 7.43], [6.07, 1.26, 8.441], [5.847, 2.891, 12.442], [5.809, 9.169, 12.395], [10.417, 3.417, 6.497], [4.815, 8.59, 6.49], [9.263, 5.496, 13.433], [9.85, 0.458, 8.53], [8.026, 6.434, 13.683], [8.254, 6.916, 10.436], [0.597, 0.526, 10.832], [3.292, 6.274, 12.847], [3.967, 4.629, 5.223], [7.546, 1.38, 7.794], [0.984, 8.976, 9.095], [8.753, 2.559, 12.967], [3.644, 0.997, 6.705], [3.87, 9.921, 6.275], [9.304, 4.615, 6.266], [2.276, 1.924, 12.331], [1.226, 3.705, 5.514], [9.037, 5.89, 9.496], [0.511, 5.538, 11.328], [8.76, 9.914, 6.448], [3.258, 1.998, 5.458], [10.382, 10.079, 9.75], [4.253, 8.813, 12.589], [6.037, 1.966, 9.955], [10.349, 6.349, 12.558], [1.483, 6.82, 10.785], [2.073, 2.758, 8.382], [6.625, 7.338, 17.741], [3.228, 8.754, 21.41], [8.503, 3.378, 17.986], [8.565, 7.347, 19.416], [1.476, 7.64, 21.695], [8.425, 10.099, 19.258], [1.476, 2.1, 19.514], [2.19, 4.938, 16.306], [8.186, 8.047, 15.739], [1.541, 4.883, 19.146], [3.121, 9.914, 17.54], [4.734, 4.872, 18.704], [3.261, 0.863, 19.07], [3.177, 6.055, 19.185], [4.641, 8.436, 15.838], [10.227, 10.227, 22.798], [8.475, 3.825, 23.224], [4.974, 3.824, 23.231], [3.389, 2.235, 17.507], [8.478, 1.019, 23.173], [1.479, 9.079, 23.222], [4.908, 7.322, 19.578], [6.926, 4.58, 17.519], [4.896, 4.058, 15.618], [10.226, 8.755, 21.409], [8.475, 9.077, 23.224], [4.976, 6.267, 23.174], [3.228, 4.974, 22.8], [10.223, 0.977, 21.213], [3.228, 10.224, 22.801], [1.473, 6.269, 23.167], [8.51, 4.809, 19.451], [1.472, 1.02, 23.17], [10.19, 0.685, 19.087], [10.225, 5.937, 19.127], [0.034, 7.194, 17.476], [6.727, 10.225, 22.8], [3.229, 3.505, 21.409], [8.475, 2.389, 21.698], [1.765, 7.351, 14.936], [6.722, 3.506, 21.41], [3.228, 0.978, 21.218], [4.977, 9.076, 23.227], [0.629, 6.012, 15.956], [6.721, 6.228, 21.218], [1.461, 7.423, 19.595], [6.724, 8.756, 21.408], [10.068, 2.0, 17.516], [10.226, 6.227, 21.214], [8.475, 7.64, 21.698], [6.725, 4.974, 22.802], [1.505, 8.742, 18.005], [5.042, 2.156, 19.514], [8.328, 8.61, 17.761], [6.692, 9.838, 17.463], [4.956, 8.646, 17.792], [1.479, 3.827, 23.224], [3.228, 6.228, 21.216], [4.98, 1.018, 23.176], [8.71, 4.194, 12.623], [8.478, 6.266, 23.168], [5.18, 3.324, 17.442], [6.682, 5.92, 19.066], [10.227, 3.503, 21.409], [4.976, 7.638, 21.699], [1.478, 2.389, 21.696], [10.227, 4.975, 22.797], [3.142, 7.245, 17.572], [6.678, 0.731, 19.068], [8.463, 2.12, 19.576], [4.975, 2.388, 21.701], [6.725, 0.98, 21.216], [6.34, 4.314, 14.008], [8.844, 0.385, 15.327], [10.237, 9.692, 17.554], [5.997, 6.398, 14.961], [3.756, 9.894, 10.0], [10.242, 1.874, 13.034], [4.944, 10.129, 19.274], [1.463, 10.122, 19.422], [9.984, 4.992, 14.747], [6.557, 4.449, 10.319], [1.421, 3.277, 17.65], [4.171, 0.148, 15.056], [1.255, 10.121, 13.21], [2.185, 8.15, 12.969], [3.86, 6.39, 15.459], [6.823, 2.063, 17.485]]}, "notes_on_the_results": {"known_limit": "Where our DFT code holds a lanthanide's 4f shell in the core, it uses pslibrary's PAW files with an added f projector. That projector was set by agreement with VASP, so a repeat in VASP isn't wholly independent. "}, "run_times": ["melt and quench of 2 cells with the learned potential PET-MAD, 64 runs (160 atoms): 2,707 to 10,926 s each on 4 vCPUs (AMD EPYC, Intel Xeon).", "r²SCAN relaxation in our DFT code, 126 runs (160 atoms): 123 to 1,698 s each on 16 vCPUs (AMD EPYC, Intel Xeon).", "HSE06 single point in our DFT code, 4 runs (160 atoms): 469 to 783 s each on 16 vCPUs (AMD EPYC, Intel Xeon)."]}